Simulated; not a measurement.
{"formula": "ScCo2Sn", "space_group": "Fm-3m", "property": "Bader charges", "method": {"name": "r²SCAN, with Bader's analysis of the density", "program": "our DFT code", "known_error": "In our tests on over 100 crystals, our DFT code's and VASP's mean charges of an element differed by 0.01 e in the median, and by about 0.3 e at most, in perchlorates, where our DFT code's match a calculation with all the electrons."}, "notes": ["A Bader charge is not an oxidation state: in a salt it's usually smaller, and in an alloy it also counts how the atoms share the space.", "Our own script averages the atoms' charges, and gives any maximum of the density on a bond between two like atoms of a non-metal or metalloid to those atoms.", "Electrons between the atoms, as in an electride, count as an atom's unless the density has a maximum there.", "The values leave out spin–orbit coupling.", "The remaining notes are on the crystal's structure and ground state.", "r²SCAN can give a metal moments that are too large, or that the real one lacks, and can choose the wrong order."], "caution": "The crystal's structure or ground state is in some doubt; see the notes after the results.", "values": {"mean_charges_e": {"Sc": 1.46, "Co": -0.62, "Sn": -0.22}, "mean_basin_volumes_Å3": {"Sc": 10.1, "Co": 15.2, "Sn": 19.5}}, "structure": {"cell": {"a": 6.218}, "sites": [["Sc", "4a", 0, 0, 0], ["Co", "8c", 0.25, 0.25, 0.25], ["Sn", "4b", 0.5, 0.5, 0.5]], "relaxed_in": "r²SCAN", "starting_structure": "a measured one from the Crystallography Open Database"}, "ground_state": {"method": "r²SCAN", "program": "our DFT code", "energy_above_hull_meV_per_atom": 0, "magnetic_order": "antiferromagnetic"}, "notes_on_the_results": {"notes": ["The remaining notes are on the crystal's structure and ground state.", "In its magnetic order, a distortion strains the crystal by up to 2.1%, which is averaged out in the structure that is given."]}, "run_times": {"this_property": ["Our DFT code, r²SCAN single point with Bader charges (8 atoms, 720 k-points, spin-polarised): 37 s on 4 vCPUs (AMD EPYC)."]}}